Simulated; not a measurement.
{"formula": "AlAsO4", "space_group": "C222_1", "property": "band gap", "method": {"name": "HSE06, without phonons or spin–orbit coupling, but for the values that name the coupling", "program": "dft"}, "caution": "The crystal's structure or ground state is in some doubt; see the notes after the results.", "structure": {"cell": {"a": 7.155, "b": 7.163, "c": 7.096}, "sites": [["Al", "4a", 0.1836, 0, 0], ["As", "4b", 0, 0.3189, 0.25], ["O", "8c", 0.0416, 0.1904, 0.0574], ["O", "8c", 0.184, 0.4551, 0.2979]], "relaxed_in": "r²SCAN", "starting_structure": "a calculated one from the Alexandria database"}, "values": {"band_gap_eV": 6.23, "gap_type": "direct", "valence_top_at": "Γ", "conduction_bottom_at": "Γ", "least_direct_gap_eV": 6.23, "band_gap_with_spin_orbit_eV": 6.23}, "ground_state": {"method": "r²SCAN", "program": "dft", "energy_above_hull_meV_per_atom": 12, "band_gap_eV": 4.97, "magnetic_order": "none"}, "notes_on_the_results": {"notes": ["Spin–orbit coupling doesn't change the gap in r²SCAN on this structure, and so is taken not to change HSE06's.", "The remaining notes are on the crystal's structure and ground state.", "The crystal lies 12 meV per atom above another structure of this formula, a measured one (COD 9008401) in space group P3_221."], "on_the_method": {"known_error": "In our tests on 19 crystals other than halides to which it gave over 6 eV, HSE06 missed the measured gap, mostly an edge of absorption, by 0.65 eV on average, and was usually too narrow."}}, "run_times": {"this_property": ["HSE06 single point (12 atoms, 32 k-points): 15 s on 16 vCPUs (Intel Xeon).", "r²SCAN+SOC single point with band energies (12 atoms, 72 k-points, with a search for the band edges over many further k-points): 13 s on 16 vCPUs (AMD EPYC).", "Together these used 7.5 vCPU-minutes.", "Of these, the runs added for a study of the band edges with spin–orbit coupling (methods run: r²SCAN+SOC) used 3.5 vCPU-minutes.", "A calculation may also rest on runs that weren't added for it."]}}